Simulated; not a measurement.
{"formula": "TaFe5Pt6", "space_group": "Cmmm", "property": "magnetocrystalline anisotropy and orbital moments", "method": {"name": "r²SCAN with spin–orbit coupling, in the projected form, by second variation, summed by tetrahedra", "program": "dft", "known_error": "On 20 ferromagnetic metals in our tests, given their measured structures and orders, it had the measured easy direction for 16 and the anisotropy constant within a factor of two for 10, but another order can reverse its sign. r²SCAN has no unique form for spins that can tilt. On 60 random magnets with small cells, in the DFT code but with smearing, older PAW data and coarser k-meshes, the spin–orbit part in its multicollinear form, which we trust less, differed from the projected form's by a median of 21%, and had the other sign for 6. In the projected form, second variation came within 10% of self-consistent runs for 56 of the 58 of those that had both."}, "notes": ["The anisotropy field is 2K/M, the magnetic hardness is √(K/μ₀M²), and the bound on the energy product is for a coercivity as large as that field.", "The anisotropy is for 0 K, and includes the dipolar energy. We haven't tested the orbital moments against measurements.", "An element's sites are numbered as they come in the structure.", "The remaining notes are on the crystal's structure and ground state.", "r²SCAN puts the magnetic metals Cr, Fe and Co too low in energy beside many of their compounds, so one that has been made can seem unstable, most of all where that element is among its competing phases.", "r²SCAN can give a metal moments that are too large, or that the real one lacks, and can choose the wrong order."], "caution": "Some of these results are doubtful; see the notes after them.", "structure": {"cell": {"a": 3.861, "b": 11.613, "c": 7.625}, "sites": [["Ta", "2a", 0, 0, 0], ["Fe", "2d", 0, 0, 0.5], ["Fe", "4i", 0, 0.3278, 0], ["Fe", "4j", 0, 0.3361, 0.5], ["Pt", "4l", 0, 0.5, 0.2492], ["Pt", "8n", 0, 0.1674, 0.2535]], "relaxed_in": "r²SCAN", "starting_structure": "a calculated one from the Alexandria database"}, "values": {"anisotropy_constant_MJ_per_m3": 0.2, "anisotropy_energy_meV_per_magnetic_atom": 0.042, "easy_axis": "c", "hard_axis": "b", "direction_is_clear_of_the_k_point_error": true, "anisotropy_field_T": 0.45, "magnetic_hardness_parameter": 0.45, "bound_on_the_energy_product_kJ_per_m3": 236, "spin_magnetisation_T": 1.11, "orbital_moments_μB": {"spins along c": {"Ta": -0.047, "Fe1": 0.067, "Fe2": 0.077, "Fe3": 0.069, "Pt1": 0.043, "Pt2": 0.051}, "spins along a": {"Ta": -0.044, "Fe1": 0.069, "Fe2": 0.062, "Fe3": 0.072, "Pt1": 0.046, "Pt2": 0.054}}}, "ground_state": {"method": "r²SCAN", "program": "dft", "energy_above_hull_meV_per_atom": 10, "magnetic_order": "ferromagnetic"}, "notes_on_the_results": {"notes": ["Spin–orbit coupling is added to the collinear state by second variation. In r²SCAN the spin moments within atomic spheres are Ta −0.40, Fe1 3.27, Fe2 3.08, Fe3 3.26, Pt1 0.23, Pt2 0.29 μB. The magnetic atoms are taken to be those of Fe1, Fe2 and Fe3.", "The easiest direction is c. Spins along a cost 0.042 meV per magnetic atom more, and along b, the hardest, 0.290. The barrier between the first two is K = 0.199 MJ/m³, to within about 0.086 from the k-points and how they are summed.", "In meV per magnetic atom, the energy along a less that along c is made of +0.121 from spin–orbit coupling in second variation with smearing, −0.037 from removing the smearing and −0.042 from the dipolar fields between the atoms (without a sample's shape). Half the change in each element's spin–orbit energy is Ta −0.394, Fe −0.070, Pt +0.580. That splits what two elements cause together equally between them, and would add up to the first part if second order were exact.", "Orbital moments are means over a site's atoms, projected on orthogonalised (Löwdin) atomic orbitals, in second variation, and positive where parallel to the atom's spin.", "The elements' parts nearly cancel, so second variation may be far off a self-consistent result.", "The dipolar part is summed over the spin density of the run without spin–orbit coupling. It leaves out each atom's field on itself, taking an atom to be all the points that lie nearest to it. With touching spheres as the atoms, it would be −0.040 meV per magnetic atom, in place of −0.042.", "In its projected form, r²SCAN sees the spin density only along the direction that is being tested, so a tilt of the spins away from that direction has no exchange field.", "The finest k-mesh has 8,100 points. The directions' energies are summed on it by tetrahedra, which have no smearing but converge more slowly with the k-mesh. The density, the spin and orbital moments and the elements' shares have a Gaussian smearing of 0.1 eV. The PAW data and the cutoff, of 627 eV, are the defaults of the DFT code."]}, "run_times": {"this_property": ["r²SCAN single point (12 atoms, 300 k-points, spin-polarised): 23 s on 8 vCPUs (Intel Xeon).", "NumPy and SciPy, dipolar sum over the spin density: 4 s on 8 vCPUs (Intel Xeon).", "r²SCAN single point with force-theorem magnetic anisotropy, continued from the converged state, 2 runs (12 atoms, 300 k-points, spin-polarised): 4.8 min (2,400-point k-mesh for the non-self-consistent bands) and 10 min (8,100-point k-mesh for the non-self-consistent bands) on 8 vCPUs (Intel Xeon).", "Together these used 2.0 vCPU-hours."]}}